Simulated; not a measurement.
{"formula": "Y2Ag2SeS3", "space_group": "Cm", "property": "phonon spectrum", "method": {"name": "harmonic phonons by finite displacements in r²SCAN", "program": "The DFT code for the forces and phonopy 4.13 for the interpolation, with our own scripts for the force constants and sums", "known_error": "In our tests of r²SCAN on insulators without moments, the highest optical frequency at Γ, without any longitudinal shift, was typically 1.3% from the measured one (91 crystals) and the entropy at 298 K 1.2% (62), with nine in ten within about 6 and 4%, but one soft polar mode was 30% too low."}, "notes": ["The force constants are from frozen waves at 6 distinct wavevectors, on a superlattice that is at least 8 Å across.", "The LO–TO splitting is from Born charges and ε∞ found by perturbation theory with r²SCAN.", "The optical frequencies at Γ are without the shift of the longitudinal modes.", "On a superlattice under 10 Å across the displacements may be off by 5% or more, since it has few of the long waves on which they rest.", "The sums over the modes are given whether or not the crystal survives to each temperature, and leave out anharmonicity and thermal expansion.", "An instability between the calculated wavevectors could be missed, as could a weak one to a uniform strain.", "The Debye temperature is that of a Debye spectrum with the same mean frequency, and can lie far from the usual one, which rests on the sound waves.", "The dispersion's lines are in the reciprocal axes of the conventional cell, and run from Γ up to the wave that doubles the primitive cell. A point with * is interpolated, which is least sure for the lowest branches, and can make a real mode imaginary. At ζ = 0 the longitudinal modes have their shift for that direction. On a superlattice under 10 Å across, a low mode with * can be off by half or more, as one was in our test of HfVGe.", "Wavevectors q are in the reciprocal axes of the conventional cell.", "The remaining notes are on the crystal's structure and ground state.", "r²SCAN puts Cu's and Ag's filled d levels too high, so such a compound's gap is typically 0.6 to 1.1 eV too narrow, and can close."], "values": {"has_imaginary_modes": false, "highest_frequency_cm-1": 319, "optical_frequencies_at_gamma_cm-1": [37, 68, 70, 74, 81, 86, 91, 134, 146, 163, 164, 179, 180, 201, 216, 219, 229, 231, 253, 263, 307], "highest_longitudinal_frequency_at_gamma_cm-1": 319, "frequencies_at_zone_boundary_cm-1": {"q = (0, 0, 1/2)": [33, 52, 53, 60, 81, 82, 93, 100, 113, 121, 149, 154, 161, 172, 186, 199, 222, 222, 223, 236, 250, 253, 268, 289], "q = (1, 0, 1/2)": [35, 40, 52, 54, 78, 84, 86, 94, 121, 126, 142, 150, 159, 163, 184, 194, 198, 215, 230, 231, 244, 249, 279, 287], "q = (1/2, 1/2, 1/2)": [38, 39, 64, 67, 73, 77, 91, 92, 96, 102, 150, 155, 169, 181, 187, 198, 206, 219, 229, 237, 244, 261, 274, 278], "q = (1/2, 1/2, 0)": [39, 39, 52, 54, 66, 67, 85, 90, 112, 121, 124, 128, 151, 155, 189, 195, 208, 218, 223, 229, 245, 259, 293, 317], "q = (1, 0, 0)": [46, 49, 52, 56, 57, 60, 71, 73, 99, 105, 145, 146, 161, 172, 178, 213, 215, 219, 221, 223, 239, 250, 281, 307]}, "dispersion_cm-1": {"(ζ, 0, 0)": {"ζ = 0": [0, 0, 0, 37, 69, 70, 73, 81, 86, 91, 134, 150, 163, 170, 179, 199, 202, 219, 229, 231, 243, 253, 287, 318], "ζ = 1/4*": [18, 20, 38, 38, 66, 70, 79, 82, 83, 95, 138, 147, 160, 164, 182, 197, 206, 219, 228, 232, 243, 253, 287, 317], "ζ = 1/2*": [33, 36, 41, 55, 65, 66, 77, 84, 94, 107, 125, 143, 154, 167, 191, 193, 208, 218, 226, 231, 242, 252, 287, 313], "ζ = 3/4*": [42, 45, 49, 57, 59, 61, 75, 83, 97, 105, 136, 145, 156, 170, 184, 204, 212, 218, 224, 227, 240, 250, 284, 308], "ζ = 1": [46, 49, 52, 56, 57, 60, 71, 73, 99, 105, 145, 146, 161, 172, 178, 213, 215, 219, 221, 223, 239, 250, 281, 307]}, "(0, ζ, 0)": {"ζ = 0": [0, 0, 0, 37, 68, 72, 73, 81, 86, 91, 135, 146, 164, 168, 181, 197, 201, 216, 222, 229, 244, 263, 307, 310], "ζ = 1/4*": [20, 22, 39, 40, 69, 70, 76, 84, 87, 96, 138, 148, 159, 166, 179, 199, 203, 216, 221, 229, 244, 263, 304, 314], "ζ = 1/2*": [36, 36, 44, 54, 66, 67, 77, 89, 92, 119, 133, 143, 155, 166, 178, 204, 208, 217, 219, 228, 243, 260, 296, 315], "ζ = 3/4*": [43, 44, 50, 56, 59, 61, 74, 87, 100, 106, 139, 146, 162, 165, 179, 210, 214, 217, 220, 226, 241, 253, 286, 311], "ζ = 1": [46, 49, 52, 56, 57, 60, 71, 73, 99, 105, 145, 146, 161, 172, 178, 213, 215, 219, 221, 223, 239, 250, 281, 307]}, "(0, 0, ζ)": {"ζ = 0": [0, 0, 0, 37, 68, 70, 74, 82, 86, 91, 134, 151, 163, 172, 179, 181, 216, 219, 229, 231, 253, 263, 285, 310], "ζ = 1/8*": [22, 22, 36, 41, 68, 71, 78, 86, 90, 102, 137, 151, 161, 169, 179, 182, 216, 219, 231, 232, 252, 261, 284, 307], "ζ = 1/4*": [35, 39, 40, 56, 71, 73, 88, 89, 110, 129, 144, 146, 150, 164, 183, 184, 218, 219, 231, 234, 250, 256, 279, 300], "ζ = 3/8*": [34, 49, 51, 60, 77, 78, 91, 94, 125, 132, 142, 151, 153, 168, 185, 194, 220, 221, 228, 236, 250, 253, 272, 292], "ζ = 1/2": [33, 52, 53, 60, 81, 82, 93, 100, 113, 121, 149, 154, 161, 172, 186, 199, 222, 222, 223, 236, 250, 253, 268, 289]}}, "density_of_states": {"bin_width_cm-1": 20, "percent_of_modes": [0, 5, 9, 11, 10, 6, 4, 9, 6, 7, 8, 9, 7, 3, 5, 2]}, "mean_frequency_cm-1": 154, "mean_frequency_by_element_cm-1": {"Ag": 73, "Y": 134, "Se": 143, "S": 224}, "debye_temperature_of_the_mean_frequency_K": 295, "widest_gap_cm-1": 0, "zero_point_energy_meV_per_atom": 28.6, "vibrational_free_energy_meV_per_atom": {"50 K": 28, "100 K": 22, "200 K": 0, "298 K": -34, "600 K": -180, "1000 K": -433}, "vibrational_entropy_J_per_K_mol_atoms": {"50 K": 5.7, "100 K": 14.5, "200 K": 28.2, "298 K": 37.3, "600 K": 54.3, "1000 K": 66.9}, "isochoric_heat_capacity_J_per_K_mol_atoms": {"50 K": 8.9, "100 K": 16.6, "200 K": 22.1, "298 K": 23.6, "600 K": 24.6, "1000 K": 24.8}, "isochoric_specific_heat_at_298_K_J_per_g_K": 0.332, "mean_on_site_force_constant_N_per_m": {"Ag": 45, "Y": 110, "Se": 106, "S": 101}, "rms_displacement_along_one_axis_at_298_K_Å": {"Ag": 0.151, "Y": 0.094, "Se": 0.098, "S": 0.098}, "rms_displacement_along_one_axis_at_0_K_Å": {"Ag": 0.052, "Y": 0.041, "Se": 0.043, "S": 0.052}, "rms_displacement_by_axis_at_298_K_Å": {"Ag": {"a": 0.127, "b": 0.126, "c": 0.19}, "Y": {"a": 0.094, "b": 0.096, "c": 0.091}, "Se": {"a": 0.082, "b": 0.113, "c": 0.097}, "S": {"a": 0.102, "b": 0.095, "c": 0.098}}}, "structure": {"cell": {"a": 9.465, "b": 9.226, "c": 4.135, "beta": 90.85}, "sites": [["Ag", "4b", 0, 0.2493, 0], ["Y", "2a", 0.2401, 0, 0.7917], ["Y", "2a", 0.7544, 0, 0.2519], ["Se", "2a", 0.4501, 0, 0.3001], ["S", "2a", 0.0468, 0, 0.2802], ["S", "4b", 0.2482, 0.3004, 0.7555]], "relaxed_in": "r²SCAN", "starting_structure": "a calculated one from the Open Quantum Materials Database"}, "ground_state": {"method": "r²SCAN", "program": "dft", "energy_above_hull_meV_per_atom": 27, "magnetic_order": "none"}, "notes_on_the_results": {"notes": ["The zone's boundary is listed only where a wave doubles the cell. The softest mode there has 96% of its kinetic energy on Ag, and moves the atoms mostly along c. Ag moves furthest.", "The spectrum has no gap wider than 6 cm⁻¹."]}, "run_times": {"this_property": ["r²SCAN single point, 29 runs (8 atoms, 128 k-points): 20 to 28 s each on 4 vCPUs (AMD EPYC), summing to 11 min.", "r²SCAN single point, 92 runs (16 atoms): from 7 s (64 k-points) to 19 s (4×4×4 k-mesh) on 16 vCPUs (AMD EPYC), summing to 19 min.", "r²SCAN DFPT permittivity and Born charges with their ground state (8 atoms, 128 k-points, further k-points of its own for the field's response): 24 s on 16 vCPUs (AMD EPYC).", "phonopy, phonon spectrum and thermal properties from given force constants (8 atoms): 2 s on 4 vCPUs (AMD EPYC).", "phonopy, phonon density of states from given force constants (8 atoms): 2 s on 4 vCPUs (AMD EPYC).", "phonopy, phonon dispersion from given force constants (8 atoms): 2 s on 4 vCPUs (AMD EPYC).", "Together these used 5.8 vCPU-hours."]}}